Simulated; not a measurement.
{"formula": "K2NaGaSb2", "space_group": "Ibam", "property": "electric field gradients and quadrupole couplings", "method": {"name": "r²SCAN+rVV10", "program": "dft", "known_error": "In our tests on 74 crystals, 83 quadrupole couplings of various elements lay typically 10% from the measured ones, and within 25% four times in five, though small ones can be far off."}, "notes": ["The gradients are for atoms at rest. Vzz is the tensor's principal value of largest size. A coupling is the size of eQVzz/h, for the isotope's tabulated quadrupole moment Q (Stone, IAEA, INDC(NDS)-0833, 2021).", "Spin–orbit coupling is left out, which can move the gradients at and beside Sb. In our tests it moved some heavy elements' by next to nothing, and Bi's in Bi₂Se₃ by over half.", "The remaining notes are on the crystal's structure and ground state.", "Without spin–orbit coupling, a narrow gap in r²SCAN+rVV10 of a compound of Sb, Te, Hg or Tl can be too wide as well as too narrow.", "With spin–orbit coupling a gap in r²SCAN+rVV10 is usually too narrow, so it needn't be nearer the real one than the gap without."], "values": {"sites": {"K": {"Vzz_1e21_V_per_m2": -1.28, "asymmetry": 0.31, "isotope": "39K", "quadrupole_coupling_size_MHz": 1.87, "highest_NQR_line_MHz": 0.949}, "Na": {"Vzz_1e21_V_per_m2": 0.74, "asymmetry": 0.23, "isotope": "23Na", "quadrupole_coupling_size_MHz": 1.87, "highest_NQR_line_MHz": 0.945}, "Ga": {"Vzz_1e21_V_per_m2": 0.67, "asymmetry": 0.75, "isotope": "69Ga", "quadrupole_coupling_size_MHz": 2.78, "highest_NQR_line_MHz": 1.52}, "Sb": {"Vzz_1e21_V_per_m2": -23.6, "asymmetry": 0.28, "Vzz_axis": "at 88° to its shortest bond (to Ga)", "isotope": "121Sb", "quadrupole_coupling_size_MHz": 310, "highest_NQR_line_MHz": 91.5}}}, "structure": {"cell": {"a": 7.013, "b": 15.556, "c": 7.021}, "sites": [["K", "8j", 0.2366, 0.1689, 0], ["Na", "4a", 0, 0, 0.25], ["Ga", "4b", 0.5, 0, 0.25], ["Sb", "8j", 0.2064, 0.4007, 0]], "relaxed_in": "r²SCAN+rVV10", "starting_structure": "a calculated one from the Open Quantum Materials Database"}, "ground_state": {"method": "r²SCAN+rVV10", "program": "dft", "energy_above_hull_meV_per_atom": 0, "magnetic_order": "none"}, "notes_on_the_results": {"notes": ["By Löwdin's projections, Sb's p orbital along the axis of Vzz holds 1.65 electrons, and the two across it 1.27 each on average. These counts move charge from anions to cations, so they compare only between sites with like neighbours, and to about 0.03 electron. In our tests such counts followed large changes of a gradient, but not always those of about 10%."]}, "run_times": {"this_property": ["r²SCAN+rVV10 single point with electric field gradients (12 atoms, 120 k-points): 21 s on 4 vCPUs (AMD EPYC).", "r²SCAN+rVV10 single point (12 atoms, 120 k-points): 30 s on 4 vCPUs (AMD EPYC).", "Together these used 3.4 vCPU-minutes."]}}